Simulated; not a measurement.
{"formula": "La2In8Sn", "space_group": "P4/mmm", "property": "Bader charges", "method": {"name": "r²SCAN, with Bader's analysis of the density", "program": "our DFT code", "known_error": "In our tests on over 100 crystals, our DFT code's and VASP's mean charges of an element differed by 0.01 e in the median, and by about 0.3 e at most, in perchlorates, where our DFT code's match a calculation with all the electrons."}, "notes": ["Sites are numbered by element in the order of the structure's list, and are given only where an element's atoms differ by 0.05 e or more.", "A Bader charge is not an oxidation state: in a salt it's usually smaller, and in an alloy it also counts how the atoms share the space.", "Our own script averages the atoms' charges, and gives any maximum of the density on a bond between two like atoms of a non-metal or metalloid to those atoms.", "Electrons between the atoms, as in an electride, count as an atom's unless the density has a maximum there.", "The values leave out spin–orbit coupling."], "values": {"mean_charges_e": {"La": 1.23, "In": -0.28, "Sn": -0.23}, "charges_of_unlike_sites_e": {"In1": -0.41, "In2": -0.43, "In3": -0.13}, "mean_basin_volumes_Å3": {"La": 23.9, "In": 28.6, "Sn": 32.4}}, "structure": {"cell": {"a": 4.692, "c": 14.05}, "sites": [["La", "2g", 0, 0, 0.3267], ["In", "2e", 0, 0.5, 0.5], ["In", "2h", 0.5, 0.5, 0.3331], ["In", "4i", 0, 0.5, 0.1498], ["Sn", "1a", 0, 0, 0]], "relaxed_in": "r²SCAN", "starting_structure": "a calculated one from the Alexandria database"}, "ground_state": {"method": "r²SCAN", "program": "our DFT code", "energy_above_hull_meV_per_atom": 83, "magnetic_order": "none"}, "run_times": {"this_property": ["Our DFT code, r²SCAN single point with Bader charges (11 atoms, 288 k-points): 56 s on 4 vCPUs (Intel Xeon)."]}}